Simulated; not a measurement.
{"formula": "BAs", "space_group": "F-43m", "property": "a dopant's or impurity's charge states, levels and formation energy", "of": {"defect": "Gd on B's site"}, "series": ["Guests on B's site in BAs (F-43m)", "Gd on B's site in different crystals"], "results": {"r²SCAN": {"method": {"name": "r²SCAN supercell at one k-point, searched from several starting structures in PBEsol, corrected for its size, and set against HSE06's band edges, with the 4f electrons of Gd held in the core, as many as Gd³⁺ has", "program": "VASP 6.6.1 for the supercells and the alignment of the band edges, and our DFT code for the host's permittivities, gap in HSE06 and competing phases, with our own scripts for the search, the relaxations and the size correction", "known_error": "As it's run here, against 16 measured levels of s and p elements on a site (12 in Si or Ge), this method was 0.09 eV off on average, or 7% of the gap (34% at worst), where guessing mid-gap is 31% off. That passed our mark. It gave no value for 2 more. The tests of the method as it's run here weren't blind: the calculation, and our rules for which values count, were refined after results on those cases had been seen, though nothing was fitted to them. Any level at which the 4f shell of Gd gains or loses an electron is missing, and so is any charge that needs one. Formation energies were checked only for 8 interstitial 3d metals in Si, and were 0.43 eV (16%) from measured ones on average, and mostly too low.", "formation_energies": "They are VASP's, and aren't shifted to our DFT code's, since no repeat in that code gave one. Only one of the host's elements is set by our DFT code's formation energy of the host. VASP's PAW files here are lighter, and on 247 binary compounds such files' formation energies differed from our DFT code's by 2% on average, but by up to 0.6 eV an ion in oxides."}, "values": {"stable_charges": null, "transition_levels": null, "formation_energy_with_fermi_level_at_valence_band_top_eV": null, "formation_energy_with_fermi_level_in_mid_gap_eV": null}}, "HSE06": {"method": {"name": "HSE06 supercell at one k-point, with the atoms relaxed from where r²SCAN left them after a search in PBEsol, and corrected for its size, with the 4f electrons of Gd held in the core, as many as Gd³⁺ has", "program": "Our DFT code, after the semilocal runs in VASP 6.6.1, with our own scripts for the search, the relaxations and the size correction", "known_error": "As it's run here, against 18 measured levels of s and p elements on a site (13 in Si or Ge), this method was 0.08 eV off on average, or 9% of the gap (36% at worst), and mostly too high, where guessing mid-gap is 32% off. That passed our mark. The tests of the method as it's run here weren't blind: the calculation, and our rules for which values count, were refined after results on those cases had been seen, though nothing was fitted to them. Any level at which the 4f shell of Gd gains or loses an electron is missing, and so is any charge that needs one."}, "values": {"stable_charges": null, "transition_levels": null}}, "DD-RSH-CAM": {"method": {"name": "DD-RSH-CAM supercell at one k-point, with the atoms relaxed from where r²SCAN left them after a search in PBEsol, and corrected for its size, with the 4f electrons of Gd held in the core, as many as Gd³⁺ has", "program": "Our DFT code, after the semilocal runs in VASP 6.6.1, with our own scripts for the search, the relaxations and the size correction", "known_error": "As it's run here, against 16 measured levels of s and p elements on a site (13 in Si or Ge), this method was 0.10 eV off on average, or 10% of the gap (42% at worst), and mostly too high, where guessing mid-gap is 31% off. That passed our mark. It gave no value for 2 more. The tests of the method as it's run here weren't blind: the calculation, and our rules for which values count, were refined after results on those cases had been seen, though nothing was fitted to them. Any level at which the 4f shell of Gd gains or loses an electron is missing, and so is any charge that needs one."}, "values": {"stable_charges": null, "transition_levels": null}}}, "explaining_quantities": {"about": "These are for the first supercell, and the charges that came out stable, except those whose energy is only an estimate. Each functional relaxes from the last one's structure, and stops once it's predicted to gain under 8 meV more (16 in r²SCAN, after its first step), so distances may be a few hundredths of an Å off its own minimum, or still the last one's. One k-point can split bonds that should be equal, by as much as 6% for a soft centre in a narrow gap, and so a splitting of that size doesn't show a real distortion. A guest's move off its site may be false too. Orbitals are Kohn–Sham ones at the supercell's one k-point, which misses the band edges, and count from that functional's own valence-band top with no correction for the cell's charge, so they aren't transition levels. The nearest atoms needn't all be bonded.", "host_band_edges_on_r²SCAN's_structure_with_the_mean_potentials_aligned": {"r²SCAN": {"valence_band_top_eV": 0.0, "conduction_band_bottom_eV": 1.37}, "HSE06": {"conduction_band_bottom_eV": 1.52}}, "r²SCAN": {"moments_and_shares": "within VASP's atomic spheres", "nearest_atoms_of_the_replaced_atom_Å": {"As": [2.07, 2.07, 2.08, 2.08]}, "by_charge": {"+2": {"is_settled": false, "nearest_atoms_Å": {"As": [2.49, 2.49, 2.71, 2.72, 3.1], "B": [2.88, 2.88, 2.89, 2.89]}, "guest_off_its_site_Å": 0.91, "largest_move_of_a_host_atom_Å": 0.79, "the_cell's_moment_μB": 0, "highest_filled_orbital": {"eV": -0.59, "percent_on_the_guest": 3}, "lowest_empty_orbital": {"eV": 0.67, "percent_on_the_guest": 14}}, "+1": {"is_settled": false, "nearest_atoms_Å": {"As": [2.52, 2.52, 2.71], "B": [2.89, 2.89, 2.9, 2.91]}, "guest_off_its_site_Å": 0.89, "largest_move_of_a_host_atom_Å": 0.82, "the_cell's_moment_μB": 1, "moment_on_the_guest_μB": 0.08, "highest_filled_orbital": {"eV": 0.37, "percent_on_the_guest": 12}, "lowest_empty_orbital": {"eV": 0.87, "percent_on_the_guest": 15}}, "0": {"is_settled": false, "nearest_atoms_Å": {"As": [2.46, 2.48, 2.5, 2.91], "B": [2.78]}, "guest_off_its_site_Å": 1.02, "largest_move_of_a_host_atom_Å": 0.56, "the_cell's_moment_μB": 0, "highest_filled_orbital": {"eV": 0.35, "percent_on_the_guest": 26}, "lowest_empty_orbital": {"eV": 1.91, "percent_on_the_guest": 6}}}}, "HSE06": {"moments_and_shares": "Hirshfeld's and Voronoi's, in our DFT code", "nearest_atoms_of_the_replaced_atom_Å": {"As": [2.07, 2.07, 2.08, 2.08]}, "by_charge": {"+2": {"is_settled": false, "nearest_atoms_Å": {"As": [2.49, 2.5, 2.73, 2.74, 3.09, 3.09], "B": [2.87, 2.87, 2.87, 2.88]}, "guest_off_its_site_Å": 0.94, "largest_move_of_a_host_atom_Å": 0.8, "the_cell's_moment_μB": 0, "highest_filled_orbital": {"eV": -0.65, "percent_on_the_guest": 1}, "lowest_empty_orbital": {"eV": 1.15, "percent_on_the_guest": 6}}, "+1": {"is_settled": false, "nearest_atoms_Å": {"As": [2.53, 2.54, 2.72, 2.72, 3.15, 3.16], "B": [2.89, 2.89, 2.9, 2.91]}, "guest_off_its_site_Å": 0.9, "largest_move_of_a_host_atom_Å": 0.84, "the_cell's_moment_μB": 1, "moment_on_the_guest_μB": 0.05, "highest_filled_orbital": {"eV": 0.41, "percent_on_the_guest": 5}, "lowest_empty_orbital": {"eV": 1.27, "percent_on_the_guest": 7}}, "0": {"is_settled": false, "nearest_atoms_Å": {"As": [2.47, 2.48, 2.5, 2.9, 3.08], "B": [2.69, 2.69, 2.77]}, "guest_off_its_site_Å": 1.02, "largest_move_of_a_host_atom_Å": 0.56, "the_cell's_moment_μB": 0, "highest_filled_orbital": {"eV": 0.34, "percent_on_the_guest": 14}, "lowest_empty_orbital": {"eV": 2.4, "percent_on_the_guest": 3}}}}, "DD-RSH-CAM": {"moments_and_shares": "Hirshfeld's and Voronoi's, in our DFT code", "nearest_atoms_of_the_replaced_atom_Å": {"As": [2.07, 2.07, 2.08, 2.08]}, "by_charge": {"+2": {"is_settled": false, "nearest_atoms_Å": {"As": [2.5, 2.51, 2.73, 2.74, 3.09, 3.09], "B": [2.86, 2.87, 2.87, 2.88]}, "guest_off_its_site_Å": 0.94, "largest_move_of_a_host_atom_Å": 0.81, "the_cell's_moment_μB": 0, "highest_filled_orbital": {"eV": -0.64, "percent_on_the_guest": 1}, "lowest_empty_orbital": {"eV": 1.17, "percent_on_the_guest": 6}}, "+1": {"is_settled": false, "nearest_atoms_Å": {"As": [2.54, 2.55, 2.72, 2.73, 3.14, 3.15], "B": [2.88, 2.89, 2.89, 2.9]}, "guest_off_its_site_Å": 0.91, "largest_move_of_a_host_atom_Å": 0.85, "the_cell's_moment_μB": 1, "moment_on_the_guest_μB": 0.05, "highest_filled_orbital": {"eV": 0.37, "percent_on_the_guest": 5}, "lowest_empty_orbital": {"eV": 1.3, "percent_on_the_guest": 6}}, "0": {"is_settled": false, "nearest_atoms_Å": {"As": [2.48, 2.49, 2.52, 2.9, 3.08], "B": [2.69, 2.69, 2.77]}, "guest_off_its_site_Å": 1.03, "largest_move_of_a_host_atom_Å": 0.58, "the_cell's_moment_μB": 0, "highest_filled_orbital": {"eV": 0.36, "percent_on_the_guest": 14}, "lowest_empty_orbital": {"eV": 2.36, "percent_on_the_guest": 2}}}}}, "structure": {"host": {"relaxed_in": "r²SCAN", "relaxed_by": "our DFT code", "cell": {"a": 4.784}, "sites": [["B", "4a", 0, 0, 0], ["As", "4c", 0.25, 0.25, 0.25]], "starting_structure": "a measured one from the Crystallography Open Database"}, "defect_in_r²SCAN": {"supercell_vectors_Å": [[-7.177, 0.0, 7.177], [0.0, 7.177, 7.177], [-7.177, 7.177, 0.0]], "the_16_nearest_atoms_from_the_guest_by_charge_Å": {"+2, not settled": [["As", 1.73, 1.71, 0.54], ["As", -1.71, -1.73, 0.54], ["As", -1.2, 1.19, -2.13], ["As", 1.21, -1.2, -2.12], ["B", -2.46, -0.04, 1.49], ["B", 0.04, 2.46, 1.49], ["B", 2.47, 0.02, 1.49], ["B", -0.02, -2.48, 1.48], ["As", -1.16, 1.16, 2.63], ["As", 1.17, -1.18, 2.63], ["B", -2.38, 2.38, -0.94], ["B", 2.4, -2.4, -0.94], ["B", 2.47, 2.45, -1.11], ["B", -2.46, -2.47, -1.11], ["As", -1.18, 3.59, 0.25], ["As", -3.6, 1.18, 0.25]], "+1, not settled": [["As", -1.71, -1.74, 0.64], ["As", 1.74, 1.72, 0.64], ["As", -1.19, 1.19, -2.11], ["As", 1.21, -1.2, -2.1], ["B", -2.45, -0.01, 1.53], ["B", 0.02, 2.45, 1.53], ["B", 2.47, -0.01, 1.53], ["B", 0.01, -2.47, 1.53], ["As", -1.17, 1.17, 2.68], ["As", 1.19, -1.19, 2.67], ["B", -2.38, 2.38, -0.92], ["B", 2.41, -2.41, -0.92], ["B", -2.43, -2.45, -1.06], ["B", 2.45, 2.43, -1.06], ["As", -3.58, 1.18, 0.28], ["As", -1.18, 3.59, 0.27]], "0, not settled": [["As", 2.14, 0.92, 0.81], ["As", -0.93, -2.15, 0.81], ["As", -0.84, 0.83, -2.2], ["B", 0.59, 1.92, 1.8], ["B", -1.92, -0.59, 1.81], ["B", -1.89, 1.89, -0.74], ["As", 1.63, -1.64, -1.77], ["As", -0.64, 0.63, 2.95], ["As", -0.64, 3.05, 0.5], ["As", -3.05, 0.63, 0.5], ["B", 3.01, -0.59, 1.8], ["B", 0.58, -3.02, 1.79], ["B", 2.98, 1.9, -0.71], ["B", -1.9, -3.0, -0.71], ["B", 0.56, 1.89, -3.12], ["B", -1.89, -0.57, -3.12]]}}}, "notes": {"on all the methods": ["Charges from +2 to −2 were calculated, in a supercell of 54 atoms whose images lie 10.1 Å apart. There, at one mean-value k-point, away from Γ, VASP relaxed 53 defect structures with PBEsol, and then, with r²SCAN, the best at each charge that the defect held. A relaxation stops, often at its first step in the second functional, once it is predicted to gain under 4 meV more in the first or 8 meV in the second (16 after its first step), and that gain is counted. One that runs out of steps may have up to 50 meV left. The size correction (after Kumagai and Oba) uses a static permittivity of 9.4. Of the structures in PBEsol, 28 began from random distortions, at charges of +2, +1 and 0. Where PBEsol left other forms near the best there, the lowest few were relaxed in r²SCAN too. Last, five in PBEsol began from the best structure of a nearby charge. That stage, with its finds carried to nearby charges, lowered the first supercell's own state by 0.09 eV at 0.", "The 4f electrons of Gd are held in the core, so any band edge, level or trapping that they would bring is left out. That near the valence-band top, and at so high a charge, (+2/+1) may not lie in the gap at all, given the error of the correction for the cell's size.", "An electron that might trap itself beside it wasn't sought.", "This Gd has no valence electron left to give once the defect's charge is 0, so at +2 the further holes are on the host's atoms.", "Only the nearest neighbours are listed, so longer bonds may be left out.", "Every value leaves out spin–orbit coupling, which in r²SCAN narrows the host's gap by 0.07 eV (5%).", "The host was relaxed with its symmetry kept. On a coarser k-mesh that both codes took, VASP's gap with the supercell's PAW files differs from our DFT code's in HSE06 by +0.004 eV (+0.2%), and in DD-RSH-CAM by +0.047 eV (+2.6%). The conduction-band bottom is set by our DFT code's gap, so depths below it from VASP's cells would change by as much against VASP's own.", "DD-RSH-CAM's share of exact exchange comes from the electronic permittivity in r²SCAN, and wasn't made self-consistent. Fitted to the screening in the random-phase approximation on r²SCAN's bands, its inverse range is 1.37 Å⁻¹.", "The search can still miss a lower structure. In 91 settled defects of a random sample, twelve further random starting structures at each charge that they held lowered the least energy at some Fermi level by over 0.1 eV in 11, in r²SCAN's first supercell. The median of those falls was 0.4 eV (17% of the gap), and the largest 1.9 eV. Counting unstable charges too, 27 of 424 states fell by over 0.1 eV. This record's values include no such further random structures.", "At a charge of 0, the stage with random starts replaced the search's earlier state, for a gain of under 0.5 eV. That earlier state didn't go on to any larger supercell or hybrid, where it could be the lower. ", "These energies are the first supercell's alone, at one k-point. ", "To scale any error here, 0.1 eV is 5.5% of this crystal's gap in HSE06. The tests and other runs of ours that the methods' notes cite mostly used earlier builds of the programs."], "on r²SCAN": ["The band edges are HSE06's, by our DFT code, 1.8 eV apart, with the top placed by VASP. Aligned by the mean electrostatic potential, HSE06's valence-band top lies 0.30 eV below r²SCAN's, and its conduction-band bottom 0.15 eV above r²SCAN's, whose gap is 1.37 eV with the supercell's settings. Unless it is said below, a deep level stays put while those edges move, so its depth changes by that edge's shift.", "The defect's levels aren't settled, since the search for a trapped hole found, as its lowest, one that has at most a quarter of its orbital on any one atom, and whose depth this method can't give. Such a carrier can still be a small polaron that one atom shares with its neighbours. By r²SCAN or r²SCAN+rVV10, with the self-interaction taken out, most that we examined had over two thirds of their orbital on seven atoms.", "What follows is what came out all the same, and none of it is settled. As the Fermi level rises through the gap, the defect's charge goes from +2 to +1, then 0. (+2/+1) lies 0.30 eV above the valence-band top and 1.53 eV below the conduction-band bottom. (+1/0) lies 0.75 eV above the valence-band top and 1.08 eV below the conduction-band bottom.", "At a charge of 0, it has 4 As at 2.46 to 2.91 Å and 3 B at 2.70 to 2.78 Å, where B had 4 As at 2.07 Å, and lies 1.0 Å off the site. At a charge of +1, with one unpaired electron and 69% of the atoms' spin on two As, two B and one Gd, it has 4 As at 2.52 to 2.71 Å and 4 B at 2.90 Å, where B had 4 As at 2.07 Å, and lies 0.9 Å off the site, and 2 As atoms have moved 0.8 Å away from the defect's site, and two As have formed a bond of 2.66 Å. At a charge of +2, it has 4 As at 2.49 to 2.72 Å and 4 B at 2.88 Å, where B had 4 As at 2.07 Å, and lies 0.9 Å off the site, and 2 As atoms have moved 0.8 Å away from the defect's site, and two As have formed a bond of 2.65 Å.", "These energies put the crystal 23 meV per atom above its competing phases of other formulas, which is within the functional's error, so it is taken as level with them, which narrows the chemical potentials' range or fixes them.", "At a charge of +1 the defect can capture an electron from the conduction-band bottom, which frees 1.08 eV. Its luminescence isn't settled, since its levels aren't, so these numbers are only for information. The atoms then move, by 10.9 amu^½ Å in mass-weighted distance, and give 0.24 eV to phonons, so the emission peaks at 0.84 eV. By the forces that set off that motion, the phonons' mean energy is 30 meV, and so the Huang–Rhys factor is 8.1. That makes the band 0.20 eV wide at half its height in the cold, and 0.28 eV at 300 K. The two states' parabolas cross 0.72 eV up, which is the classical barrier to capture without light. Any error in HSE06's gap passes into these energies.", "These further numbers aren't settled. At a charge of +1 the search for a trapped hole found one that is bound by 0.63 eV, but only 22% of it lies on its leading atom. The distortion that traps the hole costs 0.21 eV, so that its light would peak at 0.99 eV.", "The chemical potentials rest on energies at 0 K in r²SCAN, by our DFT code, of the elements, the host and any competing phases, each relaxed within its symmetry and searched for lower magnetic states in small cells. Those phases were picked from lists of known and predicted crystals by earlier calculations and learned potentials' estimates, so one may have been missed. Unmeasured cells that seem to be only the host with a little of the guest weren't counted.", "In our DFT code's runs too the 4f electrons of Gd were held in the core, which can put a potential that is counted from the metal some tenths of an eV off."], "on HSE06": ["The defect's levels aren't settled, since the search for a trapped hole found, as its lowest, one that has at most a quarter of its orbital on any one atom, and whose depth this method can't give. Such a carrier can still be a small polaron that one atom shares with its neighbours. By r²SCAN or r²SCAN+rVV10, with the self-interaction taken out, most that we examined had over two thirds of their orbital on seven atoms. What follows is what came out all the same, and none of it is settled.", "Our DFT code then relaxed the perfect cell and five of the defect's structures in HSE06, on the same lattice. The perfect cell's atoms hardly moved. The valence-band top is the perfect cell's highest level, moved by HSE06's step from its k-point to the true top, and the gap of 1.8 eV is HSE06's by our DFT code.", "At each structure's end our DFT code searched for a lower electronic state, with the net spin free. The atoms were held in that search, so it can miss a state that is lower only once they have moved. For the states that count it found none more than 0.03 eV lower.", "As the Fermi level rises through the gap, the defect's charge goes from +2 to +1, then 0. (+2/+1) lies 0.26 eV above the valence-band top and 1.57 eV below the conduction-band bottom. (+1/0) lies 0.69 eV above the valence-band top and 1.14 eV below the conduction-band bottom.", "Counting from the valence-band top, the study from r²SCAN's energies, in the same gap, has (+2/+1) at 0.30 eV; (+1/0) at 0.75 eV.", "At a charge of 0, it has 4 As at 2.47 to 2.90 Å and 3 B at 2.69 to 2.77 Å, where B had 4 As at 2.07 Å, and lies 1.0 Å off the site. At a charge of +1, with one unpaired electron and 55% of the atoms' spin on three As and two B, it has 4 As at 2.53 to 2.72 Å and 4 B at 2.90 Å, where B had 4 As at 2.07 Å, and lies 0.9 Å off the site, and 2 As atoms have moved 0.8 Å away from the defect's site, and two As have formed a bond of 2.65 Å. At a charge of +2, it has 4 As at 2.49 to 2.74 Å and 4 B at 2.87 Å, where B had 4 As at 2.07 Å, and lies 0.9 Å off the site, and 2 As atoms have moved 0.8 Å away from the defect's site, and two As have formed a bond of 2.64 Å.", "The defect's own relaxation in HSE06 gained 0.01 eV at +2, 0.01 eV at +1, 0.01 eV at 0, 0.01 eV at −1 and 0.02 eV at −2.", "At a charge of +1 the defect can capture an electron from the conduction-band bottom, which frees 1.14 eV. Its luminescence isn't settled, since its levels aren't, so these numbers are only for information. The atoms then move, by 11.2 amu^½ Å in mass-weighted distance, and give 0.22 eV to phonons, so the emission peaks at 0.92 eV. By the forces that set off that motion, the phonons' mean energy is 31 meV, and so the Huang–Rhys factor is 7.3. That makes the band 0.20 eV wide at half its height in the cold, and 0.27 eV at 300 K. The two states' parabolas cross 0.93 eV up, which is the classical barrier to capture without light. Any error in HSE06's gap passes into these energies."], "on DD-RSH-CAM": ["The defect's levels aren't settled, since the search for a trapped hole found, as its lowest, one that has at most a quarter of its orbital on any one atom, and whose depth this method can't give. Such a carrier can still be a small polaron that one atom shares with its neighbours. By r²SCAN or r²SCAN+rVV10, with the self-interaction taken out, most that we examined had over two thirds of their orbital on seven atoms. What follows is what came out all the same, and none of it is settled.", "Our DFT code then relaxed the perfect cell and five of the defect's structures in DD-RSH-CAM, on the same lattice. The perfect cell's atoms hardly moved. The valence-band top is the perfect cell's highest level, moved by DD-RSH-CAM's step from its k-point to the true top, and the gap of 1.8 eV is DD-RSH-CAM's by our DFT code. DD-RSH-CAM's share of exact exchange falls from 100% at short range to 11% at long range, which is the inverse of the crystal's electronic permittivity, and is half way between at 0.3 Å.", "At each structure's end our DFT code searched for a lower electronic state, with the net spin free. The atoms were held in that search, so it can miss a state that is lower only once they have moved. For the states that count it found none more than 0.03 eV lower.", "As the Fermi level rises through the gap, the defect's charge goes from +2 to +1, then 0. (+2/+1) lies 0.26 eV above the valence-band top and 1.54 eV below the conduction-band bottom. (+1/0) lies 0.78 eV above the valence-band top and 1.01 eV below the conduction-band bottom.", "Counting from the valence-band top, the study from r²SCAN's energies, in HSE06's gap of 1.8 eV, has (+2/+1) at 0.30 eV; (+1/0) at 0.75 eV. That puts (+2/+1) 1.53 eV and (+1/0) 1.08 eV below HSE06's conduction-band bottom.", "At a charge of 0, it has 4 As at 2.48 to 2.90 Å and 3 B at 2.69 to 2.77 Å, where B had 4 As at 2.07 Å, and lies 1.0 Å off the site. At a charge of +1, with one unpaired electron and 53% of the atoms' spin on three As and two B, it has 4 As at 2.54 to 2.73 Å and 4 B at 2.89 Å, where B had 4 As at 2.07 Å, and lies 0.9 Å off the site, and 2 As atoms have moved 0.9 Å away from the defect's site, and two As have formed a bond of 2.64 Å. At a charge of +2, it has 4 As at 2.50 to 2.74 Å and 4 B at 2.87 Å, where B had 4 As at 2.07 Å, and lies 0.9 Å off the site, and 2 As atoms have moved 0.8 Å away from the defect's site, and two As have formed a bond of 2.63 Å.", "The defect's own relaxation in DD-RSH-CAM gained 0.01 eV at +2, 0.02 eV at +1, 0.01 eV at 0, 0.02 eV at −1 and 0.02 eV at −2.", "At a charge of +1 the defect can capture an electron from the conduction-band bottom, which frees 1.01 eV. Its luminescence isn't settled, since its levels aren't, so these numbers are only for information. The atoms then move, by 11.2 amu^½ Å in mass-weighted distance, and give 0.11 eV to phonons, so the emission peaks at 0.90 eV. By the forces that set off that motion, the phonons' mean energy is 41 meV, and so the Huang–Rhys factor is 2.7. That makes the band 0.16 eV wide at half its height in the cold, and 0.20 eV at 300 K. The two states' parabolas cross 1.8 eV up, which is the classical barrier to capture without light. Any error in DD-RSH-CAM's gap passes into these energies."]}, "run_times": ["HSE06 single point, with a search for lower states, in our DFT code, 2 runs (54 atoms): 207 to 340 s each on 8 vCPUs (Intel Xeon).", "HSE06 relaxation, with a search for lower states, in our DFT code, 6 runs (54 atoms): 78 to 549 s each on 8 vCPUs (AMD EPYC, Intel Xeon).", "HSE06 band edges of the host in our DFT code (2 atoms): 5 s on 16 vCPUs (AMD EPYC).", "DD-RSH-CAM single point, with a search for lower states, in our DFT code, 2 runs (54 atoms): 216 to 287 s each on 8 vCPUs (AMD EPYC, Intel Xeon).", "DD-RSH-CAM relaxation, with a search for lower states, in our DFT code, 6 runs (54 atoms): 205 to 1,228 s each on 8 vCPUs (AMD EPYC, Intel Xeon).", "DD-RSH-CAM band edges of the host in our DFT code (2 atoms): 6 s on 16 vCPUs (AMD EPYC)."]}